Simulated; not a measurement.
{"material": "amorphous La₀.₅Sm₀.₅O₁.₀₉N₀.₂₇ on Si", "family": "amorphous insulators on silicon, germanium and other cubic channels", "design": {"channel": "Si", "host": "La", "guest": "Sm", "share": 0.5, "nitrogen": 0.2}, "what": "one periodic stack of amorphous La₀.₅Sm₀.₅O₁.₀₉N₀.₂₇ and Si(001), with two interfaces", "formula": "La22Sm22N14O61Si88", "method": "A stack is periodic, with two abrupt interfaces on Si(001), and has no native oxide, interlayer, hydrogen or fixed charge. The insulator has just enough extra anions to take the electrons of the faces' cut bonds. The insulator was melted and quenched between the faces by the learned potential PET-MAD, with every mass set to 25 u, under restraints that keep the channel whole, its back bonds free of anions, the anions apart and the film unpolarised. Then r²SCAN relaxed it for up to about eight steps at one k-point, with the channel's inner planes held, and lined up the two sides by the potentials at their atoms. The insulator's edges are medians over 6 cells of the glass alone, which PET-MAD quenched and r²SCAN relaxed. They are from PBE0 with 1/ε∞ of exact exchange, in one snapshot of PET-MAD's zero-point and 300 K vibrations. The channel's edges are HSE06's at r²SCAN's lattice, with the valence edge raised as spin–orbit coupling raises r²SCAN's. The code is our DFT code, but for the channel's lattice and spin–orbit shift and the glass's ε∞, which are VASP's.", "check_against_measurements": {"summary": "This method failed its check, against internal photoemission from one group on 12 channels and photoemission from seven groups on silicon. Between channels, a change in the insulator's conduction edge over the channel's valence edge was 0.68 eV off (root mean square), where 0.5 was allowed and predicting no change gives 0.70. A change of insulator was 0.69 eV off for electrons, against 0.64, and 0.87 for holes, against 0.92. Without silica, both were about twice as far off as predicting no change. Against internal photoemission, the conduction edges of insulators other than silica lay 0.5 eV too low on silicon, on average, and 0.5 eV too high on germanium. Barriers for holes were 0.7 eV too high on average, and Al₂O₃'s and HfO₂'s on silicon 0.9 to 2.3 eV too high. Nine of the alloy channels weren't compared, SiGe among them. The channel's gap, which the barrier for electrons subtracts, is unchecked, as are the density, the permittivity and the bonds.", "properties": {}}, "known_limit": "Where our DFT code holds a lanthanide's 4f shell in the core, it uses pslibrary's PAW files with an added f projector. That projector was set by agreement with VASP, so a repeat in VASP isn't wholly independent.", "caveats": ["The potential feels no long-range field, and it sets where the ions near the interface end up, and so the interface's dipole. Melting eight pairs again in r²SCAN moved their mean barriers by up to 0.7 eV, and the standard errors leave that out.", "A stack has a gap if r²SCAN gives it over 0.3 eV at its one k-point. The others are averaged in, and the mean is unsound if they are the majority.", "The learned potential treated Sm as Y. DFT has Sm with its 4f shell in the core, so the edges leave out any 4f levels.", "By our own rule, a cell is partly crystallised if its cations' strongest Bragg peak is over half a perfect crystal's. Glassy ones have 0.15 to 0.4 of it, and some lie between.", "The hybrid's gaps of these glasses can miss those of real films by about 2 eV either way. Silica's is 9.9 eV against a measured 8.9 (Afanas'ev and Stesmans, 2000)."], "against_photoemission": "This very pair wasn't compared. In the check's AlLaO₃ on Si, the insulator's conduction edge over the channel's valence edge is within 0.1 eV of one group's measured value, and the barrier for holes is 0.36 eV above what follows from that group's gap of the insulator. In the check's LaLuO₃ on Si, the insulator's conduction edge over the channel's valence edge is 0.12 eV below one group's measured value, and the barrier for holes is 0.21 eV above what follows from that group's gap of the insulator. In the check's LaScO₃ on Si, the insulator's conduction edge over the channel's valence edge is 0.18 eV below one group's measured value, and the barrier for holes is within 0.1 eV of what follows from that group's gap of the insulator. Nitrogen moves the valence edge, and this design may miss by another amount.", "this_stack": {"electron_barrier_ev": 1.393, "hole_barrier_ev": 0.894, "r2scan_gap_at_one_k_point_ev": 1.037}, "mean_of_all_stacks": {"electron_barrier_ev": 1.211, "hole_barrier_ev": 1.074, "percent_with_a_gap": 90.0}, "partly_crystallised": false, "strongest_bragg_peak_of_the_cations": 0.429, "mean_atom_of_the_channel_faces": {"bonds_to_insulator_anions": 2.0, "bonds_to_insulator_cations": 0.0, "bonds_along_the_face": 0.0, "share_with_under_four_bonds": 0.0}, "largest_force_left_ev_angstrom": 0.172, "quench_ps": 14.4, "structure_from_learned_potential": {"lattice_angstrom": [[10.88, 0.0, 0.0], [0.0, 10.88, 0.0], [0.0, 0.0, 31.973]], "sites_fractional": [["Si", 0.0246, 0.0179, 0.429], ["Si", 0.2272, 0.2248, 0.4249], ["Si", 0.9788, 0.4707, 0.4239], ["Si", 0.2733, 0.7708, 0.428], ["Si", 0.4818, 0.9768, 0.4255], ["Si", 0.7701, 0.2714, 0.4256], ["Si", 0.5239, 0.5167, 0.4347], ["Si", 0.7285, 0.7265, 0.4244], ["Si", 0.1229, 0.3678, 0.3819], ["Si", 0.3755, 0.122, 0.3839], ["Si", 0.1266, 0.8743, 0.3845], ["Si", 0.3762, 0.6187, 0.3871], ["Si", 0.623, 0.3784, 0.3857], ["Si", 0.877, 0.1218, 0.386], ["Si", 0.6242, 0.8721, 0.3831], ["Si", 0.8729, 0.6188, 0.3825], ["Si", 0.9962, 0.2449, 0.34], ["Si", 0.2501, 0.9988, 0.3405], ["Si", 0.9998, 0.7494, 0.3414], ["Si", 0.2506, 0.4993, 0.3418], ["Si", 0.4997, 0.2514, 0.342], ["Si", 0.7508, 0.9994, 0.3418], ["Si", 0.4973, 0.7461, 0.3414], ["Si", 0.7462, 0.4973, 0.34], ["Si", 0.125, 0.125, 0.2977], ["Si", 0.375, 0.375, 0.2977], ["Si", 0.125, 0.625, 0.2977], ["Si", 0.375, 0.875, 0.2977], ["Si", 0.625, 0.125, 0.2977], ["Si", 0.875, 0.375, 0.2977], ["Si", 0.625, 0.625, 0.2977], ["Si", 0.875, 0.875, 0.2977], ["Si", 0.0, 0.0, 0.2552], ["Si", 0.25, 0.25, 0.2552], ["Si", 0.0, 0.5, 0.2552], ["Si", 0.25, 0.75, 0.2552], ["Si", 0.5, 0.0, 0.2552], ["Si", 0.75, 0.25, 0.2552], ["Si", 0.5, 0.5, 0.2552], ["Si", 0.75, 0.75, 0.2552], ["Si", 0.125, 0.375, 0.2127], ["Si", 0.375, 0.125, 0.2127], ["Si", 0.125, 0.875, 0.2127], ["Si", 0.375, 0.625, 0.2127], ["Si", 0.625, 0.375, 0.2127], ["Si", 0.875, 0.125, 0.2127], ["Si", 0.625, 0.875, 0.2127], ["Si", 0.875, 0.625, 0.2127], ["Si", 0.0, 0.25, 0.1701], ["Si", 0.25, 0.0, 0.1701], ["Si", 0.0, 0.75, 0.1701], ["Si", 0.25, 0.5, 0.1701], ["Si", 0.5, 0.25, 0.1701], ["Si", 0.75, 0.0, 0.1701], ["Si", 0.5, 0.75, 0.1701], ["Si", 0.75, 0.5, 0.1701], ["Si", 0.125, 0.125, 0.1276], ["Si", 0.375, 0.375, 0.1276], ["Si", 0.125, 0.625, 0.1276], ["Si", 0.375, 0.875, 0.1276], ["Si", 0.625, 0.125, 0.1276], ["Si", 0.875, 0.375, 0.1276], ["Si", 0.625, 0.625, 0.1276], ["Si", 0.875, 0.875, 0.1276], ["Si", 0.0028, 0.9994, 0.0842], ["Si", 0.2494, 0.2495, 0.0842], ["Si", 0.998, 0.5042, 0.0854], ["Si", 0.2573, 0.7444, 0.0844], ["Si", 0.4952, 0.0033, 0.0865], ["Si", 0.7541, 0.2481, 0.0851], ["Si", 0.5016, 0.4992, 0.0828], ["Si", 0.7505, 0.7492, 0.0851], ["Si", 0.1268, 0.383, 0.0437], ["Si", 0.3725, 0.1219, 0.041], ["Si", 0.1345, 0.8745, 0.0439], ["Si", 0.3813, 0.624, 0.0373], ["Si", 0.6318, 0.3714, 0.0421], ["Si", 0.881, 0.1266, 0.0404], ["Si", 0.6221, 0.8794, 0.0466], ["Si", 0.8802, 0.6332, 0.0409], ["Si", 0.9866, 0.2832, 0.9994], ["Si", 0.2657, 0.9749, 0.9958], ["Si", 0.0339, 0.7381, 0.9995], ["Si", 0.2263, 0.5224, 0.9971], ["Si", 0.5299, 0.2189, 0.0017], ["Si", 0.7242, 0.0165, 0.003], ["Si", 0.4898, 0.7813, 0.9993], ["Si", 0.7754, 0.4841, 0.0009], ["Sm", 0.4083, 0.1343, 0.8475], ["La", 0.1043, 0.5818, 0.9044], ["O", 0.7603, 0.5245, 0.5923], ["O", 0.2204, 0.4499, 0.5377], ["N", 0.4751, 0.4722, 0.4827], ["O", 0.6122, 0.634, 0.6745], ["Sm", 0.9319, 0.4136, 0.6157], ["O", 0.7807, 0.9372, 0.9633], ["O", 0.7554, 0.9323, 0.8067], ["O", 0.9895, 0.2079, 0.8131], ["O", 0.9532, 0.7623, 0.5361], ["O", 0.7682, 0.346, 0.8542], ["Sm", 0.2574, 0.9102, 0.8911], ["La", 0.2207, 0.7511, 0.7966], ["Sm", 0.7819, 0.7335, 0.8311], ["N", 0.1984, 0.0259, 0.9515], ["O", 0.6052, 0.145, 0.879], ["O", 0.7259, 0.5389, 0.9565], ["La", 0.1641, 0.2288, 0.5374], ["La", 0.7889, 0.1284, 0.8323], ["O", 0.7075, 0.8235, 0.8879], ["La", 0.607, 0.4518, 0.8144], ["N", 0.7915, 0.2363, 0.6414], ["Sm", 0.9297, 0.4157, 0.8177], ["O", 0.482, 0.9744, 0.6492], ["O", 0.2476, 0.2138, 0.7504], ["La", 0.0891, 0.5284, 0.6989], ["Sm", 0.3716, 0.9243, 0.7088], ["La", 0.5127, 0.7649, 0.6218], ["O", 0.4836, 0.533, 0.5977], ["Sm", 0.0572, 0.9004, 0.693], ["O", 0.2572, 0.4504, 0.9534], ["La", 0.4333, 0.871, 0.5167], ["O", 0.0531, 0.2332, 0.9568], ["O", 0.801, 0.556, 0.7948], ["O", 0.2268, 0.0223, 0.6683], ["O", 0.9836, 0.8082, 0.9566], ["O", 0.1846, 0.9017, 0.7471], ["O", 0.7962, 0.7738, 0.4665], ["Sm", 0.6009, 0.5335, 0.5442], ["N", 0.45, 0.927, 0.8698], ["N", 0.1229, 0.6264, 0.9811], ["O", 0.7144, 0.869, 0.6101], ["O", 0.4007, 0.7757, 0.7647], ["La", 0.7694, 0.8719, 0.5355], ["O", 0.8407, 0.4894, 0.6798], ["O", 0.6241, 0.3183, 0.5504], ["O", 0.2884, 0.2356, 0.8886], ["N", 0.1995, 0.036, 0.8387], ["O", 0.7243, 0.2232, 0.7651], ["La", 0.8918, 0.2653, 0.7112], ["La", 0.6537, 0.3346, 0.9182], ["N", 0.8947, 0.7612, 0.7059], ["La", 0.2367, 0.3812, 0.7944], ["O", 0.5124, 0.0216, 0.7546], ["N", 0.3304, 0.8324, 0.5793], ["La", 0.278, 0.4799, 0.605], ["Sm", 0.5367, 0.2261, 0.7426], ["Sm", 0.7956, 0.7298, 0.9373], ["O", 0.2166, 0.715, 0.4733], ["O", 0.9315, 0.0809, 0.8939], ["Sm", 0.2608, 0.5015, 0.4771], ["Sm", 0.9797, 0.0206, 0.9537], ["O", 0.9931, 0.8795, 0.6273], ["La", 0.6212, 0.1107, 0.6155], ["O", 0.0617, 0.5939, 0.622], ["Sm", 0.274, 0.2468, 0.9536], ["N", 0.3768, 0.8745, 0.4427], ["La", 0.6303, 0.4258, 0.6491], ["La", 0.4708, 0.6654, 0.8924], ["O", 0.2845, 0.2563, 0.6004], ["La", 0.9565, 0.098, 0.6119], ["Sm", 0.1149, 0.0799, 0.7737], ["O", 0.7097, 0.2264, 0.4696], ["O", 0.0475, 0.5363, 0.4631], ["Sm", 0.6006, 0.972, 0.9158], ["O", 0.2799, 0.2885, 0.468], ["O", 0.5663, 0.7603, 0.9557], ["O", 0.0316, 0.4164, 0.7588], ["O", 0.5318, 0.463, 0.884], ["N", 0.6254, 0.1142, 0.9789], ["O", 0.4469, 0.2903, 0.8033], ["La", 0.7656, 0.9343, 0.7313], ["O", 0.5116, 0.2482, 0.6743], ["O", 0.6283, 0.6251, 0.4412], ["Sm", 0.3191, 0.027, 0.604], ["O", 0.5823, 0.6711, 0.8331], ["O", 0.6672, 0.7657, 0.7584], ["O", 0.9841, 0.9475, 0.4709], ["O", 0.3638, 0.749, 0.6772], ["N", 0.9782, 0.2762, 0.5644], ["O", 0.1236, 0.1273, 0.4442], ["Sm", 0.9993, 0.7428, 0.4718], ["Sm", 0.5404, 0.864, 0.8018], ["N", 0.0641, 0.3359, 0.6663], ["O", 0.5926, 0.7416, 0.541], ["O", 0.3791, 0.8772, 0.9828], ["O", 0.4651, 0.0736, 0.5548], ["O", 0.8783, 0.37, 0.443], ["N", 0.9561, 0.0505, 0.7228], ["O", 0.7882, 0.0762, 0.5599], ["O", 0.4696, 0.2904, 0.9616], ["O", 0.137, 0.0356, 0.5716], ["O", 0.9017, 0.6504, 0.8817], ["La", 0.5013, 0.2299, 0.4992], ["O", 0.5373, 0.0305, 0.4697], ["Sm", 0.4234, 0.6033, 0.7184], ["Sm", 0.0915, 0.1865, 0.8719], ["La", 0.1215, 0.7914, 0.5798], ["O", 0.8737, 0.3752, 0.9848], ["O", 0.5714, 0.4631, 0.7399], ["Sm", 0.7498, 0.6089, 0.7285], ["Sm", 0.8043, 0.2518, 0.531], ["La", 0.8469, 0.71, 0.6351], ["N", 0.2494, 0.7066, 0.8717], ["La", 0.2582, 0.2458, 0.6766], ["O", 0.3035, 0.4719, 0.6805], ["O", 0.2537, 0.5667, 0.7623], ["O", 0.0975, 0.411, 0.8551]]}, "structure_after_r2scan": {"lattice_angstrom": [[10.88, 0.0, 0.0], [0.0, 10.88, 0.0], [0.0, 0.0, 31.973]], "sites_fractional": [["Si", 0.0204, 0.0206, 0.4273], ["Si", 0.2269, 0.2245, 0.4234], ["Si", 0.9766, 0.4722, 0.4218], ["Si", 0.2699, 0.7755, 0.4266], ["Si", 0.4851, 0.9778, 0.4237], ["Si", 0.7659, 0.2748, 0.4253], ["Si", 0.5219, 0.5154, 0.4306], ["Si", 0.7231, 0.7269, 0.4216], ["Si", 0.1224, 0.3684, 0.381], ["Si", 0.3773, 0.124, 0.3832], ["Si", 0.1234, 0.8762, 0.3835], ["Si", 0.3738, 0.6218, 0.3861], ["Si", 0.6223, 0.3783, 0.3836], ["Si", 0.8723, 0.1239, 0.386], ["Si", 0.6225, 0.8725, 0.3807], ["Si", 0.8716, 0.6208, 0.3811], ["Si", 0.9947, 0.2442, 0.3398], ["Si", 0.2505, 0.9995, 0.3403], ["Si", 0.9997, 0.75, 0.3406], ["Si", 0.2503, 0.4997, 0.3412], ["Si", 0.4996, 0.2513, 0.3407], ["Si", 0.7509, 0.9997, 0.3409], ["Si", 0.4957, 0.7461, 0.3402], ["Si", 0.7463, 0.4973, 0.3391], ["Si", 0.125, 0.125, 0.2977], ["Si", 0.375, 0.375, 0.2977], ["Si", 0.125, 0.625, 0.2977], ["Si", 0.375, 0.875, 0.2977], ["Si", 0.625, 0.125, 0.2977], ["Si", 0.875, 0.375, 0.2977], ["Si", 0.625, 0.625, 0.2977], ["Si", 0.875, 0.875, 0.2977], ["Si", 0.0, 0.0, 0.2552], ["Si", 0.25, 0.25, 0.2552], ["Si", 0.0, 0.5, 0.2552], ["Si", 0.25, 0.75, 0.2552], ["Si", 0.5, 0.0, 0.2552], ["Si", 0.75, 0.25, 0.2552], ["Si", 0.5, 0.5, 0.2552], ["Si", 0.75, 0.75, 0.2552], ["Si", 0.125, 0.375, 0.2127], ["Si", 0.375, 0.125, 0.2127], ["Si", 0.125, 0.875, 0.2127], ["Si", 0.375, 0.625, 0.2127], ["Si", 0.625, 0.375, 0.2127], ["Si", 0.875, 0.125, 0.2127], ["Si", 0.625, 0.875, 0.2127], ["Si", 0.875, 0.625, 0.2127], ["Si", 0.0, 0.25, 0.1701], ["Si", 0.25, 0.0, 0.1701], ["Si", 0.0, 0.75, 0.1701], ["Si", 0.25, 0.5, 0.1701], ["Si", 0.5, 0.25, 0.1701], ["Si", 0.75, 0.0, 0.1701], ["Si", 0.5, 0.75, 0.1701], ["Si", 0.75, 0.5, 0.1701], ["Si", 0.125, 0.125, 0.1276], ["Si", 0.375, 0.375, 0.1276], ["Si", 0.125, 0.625, 0.1276], ["Si", 0.375, 0.875, 0.1276], ["Si", 0.625, 0.125, 0.1276], ["Si", 0.875, 0.375, 0.1276], ["Si", 0.625, 0.625, 0.1276], ["Si", 0.875, 0.875, 0.1276], ["Si", 0.0028, 0.0003, 0.0845], ["Si", 0.2493, 0.2495, 0.0843], ["Si", 0.9986, 0.5037, 0.0848], ["Si", 0.2552, 0.7459, 0.0846], ["Si", 0.4941, 0.0044, 0.0869], ["Si", 0.7538, 0.2486, 0.0856], ["Si", 0.5007, 0.5006, 0.0837], ["Si", 0.7498, 0.7493, 0.0853], ["Si", 0.129, 0.3821, 0.0429], ["Si", 0.3732, 0.1239, 0.0409], ["Si", 0.1342, 0.8775, 0.0436], ["Si", 0.3806, 0.6258, 0.0385], ["Si", 0.6291, 0.3718, 0.0437], ["Si", 0.8814, 0.128, 0.0412], ["Si", 0.6207, 0.8798, 0.0476], ["Si", 0.8777, 0.6332, 0.0406], ["Si", 0.9864, 0.2838, 0.9992], ["Si", 0.267, 0.9786, 0.9959], ["Si", 0.0335, 0.7385, 0.0001], ["Si", 0.2294, 0.5242, 0.9979], ["Si", 0.5315, 0.2226, 0.0022], ["Si", 0.7235, 0.0175, 0.0051], ["Si", 0.4874, 0.7828, 0.0006], ["Si", 0.7711, 0.4796, 0.0022], ["Sm", 0.4069, 0.1278, 0.8384], ["La", 0.1072, 0.5807, 0.9064], ["O", 0.7709, 0.4885, 0.5722], ["O", 0.2167, 0.4554, 0.5368], ["N", 0.4746, 0.4673, 0.4781], ["O", 0.6102, 0.6298, 0.6663], ["Sm", 0.9538, 0.4283, 0.6107], ["O", 0.7778, 0.9338, 0.9663], ["O", 0.7581, 0.9291, 0.8005], ["O", 0.9806, 0.2166, 0.8113], ["O", 0.9345, 0.7662, 0.535], ["O", 0.7574, 0.3482, 0.8486], ["Sm", 0.2485, 0.9104, 0.8904], ["La", 0.2128, 0.7496, 0.7954], ["Sm", 0.7947, 0.7434, 0.8341], ["N", 0.1997, 0.0313, 0.9518], ["O", 0.606, 0.1449, 0.8758], ["O", 0.7175, 0.5282, 0.9576], ["La", 0.1661, 0.2301, 0.537], ["La", 0.7819, 0.1312, 0.8283], ["O", 0.705, 0.824, 0.8902], ["La", 0.6051, 0.4694, 0.8132], ["N", 0.7891, 0.2413, 0.6391], ["Sm", 0.9276, 0.4301, 0.8178], ["O", 0.4895, 0.9818, 0.65], ["O", 0.2475, 0.2338, 0.7502], ["La", 0.0964, 0.5358, 0.6989], ["Sm", 0.3756, 0.9336, 0.7107], ["La", 0.5142, 0.7744, 0.6197], ["O", 0.4894, 0.5508, 0.5912], ["Sm", 0.0593, 0.9022, 0.6895], ["O", 0.2645, 0.4607, 0.9529], ["La", 0.4218, 0.8758, 0.5143], ["O", 0.0466, 0.2389, 0.9548], ["O", 0.7971, 0.5758, 0.7931], ["O", 0.2313, 0.0362, 0.6708], ["O", 0.985, 0.8047, 0.9563], ["O", 0.1785, 0.9024, 0.7477], ["O", 0.7849, 0.7842, 0.4631], ["Sm", 0.5995, 0.5489, 0.5343], ["N", 0.4449, 0.924, 0.8701], ["N", 0.1235, 0.6265, 0.9831], ["O", 0.7176, 0.8763, 0.6054], ["O", 0.391, 0.7761, 0.7655], ["La", 0.7597, 0.8944, 0.5301], ["O", 0.8378, 0.5079, 0.6682], ["O", 0.5955, 0.3081, 0.5558], ["O", 0.2919, 0.2405, 0.8839], ["N", 0.1924, 0.0386, 0.8366], ["O", 0.7233, 0.1909, 0.7564], ["La", 0.8895, 0.274, 0.7068], ["La", 0.6492, 0.3375, 0.9154], ["N", 0.8858, 0.7759, 0.7002], ["La", 0.2453, 0.3893, 0.7985], ["O", 0.4779, 0.0473, 0.7677], ["N", 0.3288, 0.831, 0.578], ["La", 0.2867, 0.4971, 0.6023], ["Sm", 0.5342, 0.2456, 0.7387], ["Sm", 0.7905, 0.724, 0.9414], ["O", 0.2152, 0.7234, 0.4725], ["O", 0.9193, 0.0765, 0.8918], ["Sm", 0.2586, 0.5032, 0.4744], ["Sm", 0.9749, 0.0216, 0.9539], ["O", 0.9944, 0.882, 0.6223], ["La", 0.6134, 0.1267, 0.6113], ["O", 0.0783, 0.6071, 0.6178], ["Sm", 0.2771, 0.2509, 0.9509], ["N", 0.3749, 0.8795, 0.4388], ["La", 0.636, 0.4298, 0.6382], ["La", 0.4674, 0.671, 0.8926], ["O", 0.2793, 0.2623, 0.599], ["La", 0.9441, 0.0993, 0.6068], ["Sm", 0.112, 0.0908, 0.7698], ["O", 0.7044, 0.2392, 0.4698], ["O", 0.0422, 0.5359, 0.4617], ["Sm", 0.5952, 0.9778, 0.9176], ["O", 0.2785, 0.284, 0.4671], ["O", 0.5628, 0.7527, 0.9576], ["O", 0.0097, 0.4344, 0.7549], ["O", 0.5325, 0.4724, 0.883], ["N", 0.6275, 0.1173, 0.9807], ["O", 0.4497, 0.315, 0.8017], ["La", 0.7611, 0.953, 0.7255], ["O", 0.5082, 0.2622, 0.6679], ["O", 0.6286, 0.6215, 0.4397], ["Sm", 0.3158, 0.0309, 0.6043], ["O", 0.5873, 0.6794, 0.8321], ["O", 0.6293, 0.7843, 0.74], ["O", 0.9773, 0.9549, 0.4697], ["O", 0.3637, 0.7587, 0.6755], ["N", 0.9828, 0.2727, 0.5631], ["O", 0.1229, 0.1265, 0.4409], ["Sm", 0.9889, 0.7444, 0.4701], ["Sm", 0.5411, 0.8658, 0.8006], ["N", 0.0667, 0.3501, 0.6668], ["O", 0.5881, 0.7581, 0.5364], ["O", 0.3812, 0.881, 0.9824], ["O", 0.4542, 0.0711, 0.5503], ["O", 0.8751, 0.3736, 0.4407], ["N", 0.9554, 0.0609, 0.7154], ["O", 0.7769, 0.095, 0.5567], ["O", 0.476, 0.2932, 0.961], ["O", 0.1348, 0.0333, 0.5685], ["O", 0.9047, 0.643, 0.8831], ["La", 0.4975, 0.2259, 0.4985], ["O", 0.5455, 0.0263, 0.4676], ["Sm", 0.4318, 0.6125, 0.7168], ["Sm", 0.0842, 0.1913, 0.8717], ["La", 0.1197, 0.7979, 0.5735], ["O", 0.8726, 0.3754, 0.9859], ["O", 0.5852, 0.461, 0.7374], ["Sm", 0.7502, 0.6198, 0.7233], ["Sm", 0.7957, 0.2907, 0.5337], ["La", 0.8498, 0.7231, 0.6296], ["N", 0.2487, 0.7006, 0.8703], ["La", 0.2599, 0.259, 0.6745], ["O", 0.3074, 0.4816, 0.6769], ["O", 0.2526, 0.564, 0.7607], ["O", 0.0988, 0.4169, 0.8562]]}, "definitions": "The barrier for holes is the channel's valence edge less the insulator's, and that for electrons is the insulator's conduction edge less the channel's. By our own rule, the glass's valence edge passes over one filled level for every 20 anions, which in oxides usually puts it 0.2 to 0.7 eV under the highest, and with nitrogen can put it further. Its conduction edge passes over up to as many empty levels that are spread over fewer than ten atoms.", "run_times": ["r²SCAN and HSE06 on the channel's crystal in our DFT code (8 atoms): 26 s on 16 vCPUs (Intel Xeon).", "melt, quench and vibrations of the glass with PET-MAD, 6 runs (90 atoms): 851 to 1,238 s each on 4 vCPUs (AMD EPYC, Intel Xeon).", "r²SCAN relaxation of the glass in our DFT code, 6 runs (90 atoms): 146 to 1,116 s each on 16 vCPUs (AMD EPYC, Intel Xeon).", "levels of the glass in our DFT code, once with HSE06 and twice with dielectric-dependent PBE0, 6 runs (90 atoms): 323 to 559 s each on 16 vCPUs (AMD EPYC).", "melt and quench of the insulator on the channel with PET-MAD, 10 runs (207 atoms): 811 to 1,069 s each on 16 vCPUs (AMD EPYC, Intel Xeon).", "r²SCAN relaxation of the stack in our DFT code, 10 runs (207 atoms): 183 to 457 s each on 16 vCPUs (AMD EPYC, Intel Xeon)."]}